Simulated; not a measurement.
{"formula": "La2ZrS5", "space_group": "Pnma", "property": "relaxed structure and ground state", "method": {"name": "r²SCAN", "program": "VASP 6.6.1", "in_general": "The crystal is relaxed with density functional theory in VASP, a plane-wave PAW code, using r²SCAN, a meta-GGA functional, with spin. DFT starts from a learned potential's guess (PET-MAD or PET-OMat) where that lies near the starting structure, and from the starting structure too where the guess goes far. A few collinear magnetic orders are tried wherever a moment survives, and the relaxation keeps the starting symmetry unless such an order lowers it. All this is at 0 K, for perfectly ordered crystals, without zero-point energy, spin–orbit coupling, a Hubbard U or long-range dispersion forces. VASP gives the energies, forces and stresses, and our own optimiser moves the atoms and the cell, with the stress corrected for the finite cutoff."}, "values": {"volume_Å3_per_atom": 22.17, "density_g_per_cm3": 4.96, "formation_energy_eV_per_atom": -2.303, "cohesive_energy_eV_per_atom": 5.83, "band_gap_eV": 1.43, "least_direct_gap_eV": 1.43, "magnetic_order": "none"}, "structure": {"cell": {"a": 11.592, "b": 8.222, "c": 7.444}, "sites": [["La", "8d", 0.1724, 0.0013, 0.0531], ["Zr", "4c", 0.0095, 0.25, 0.5732], ["S", "4c", 0.0045, 0.25, 0.9418], ["S", "4c", 0.1902, 0.25, 0.3579], ["S", "4c", 0.2932, 0.25, 0.8369], ["S", "8d", 0.076, 0.534, 0.6741]], "relaxed_in": "r²SCAN", "starting_structure": "a measured one from the Crystallography Open Database", "before_relaxation": {"space_group": "Pnma", "cell": {"a": 11.478, "b": 8.201, "c": 7.38}, "sites": [["La", "8d", 0.1712, 0.0018, 0.0584], ["Zr", "4c", 0.01, 0.25, 0.5709], ["S", "4c", 0.0044, 0.25, 0.9423], ["S", "4c", 0.1931, 0.25, 0.3594], ["S", "4c", 0.2915, 0.25, 0.84], ["S", "8d", 0.0736, 0.5347, 0.6777]]}}, "measured": ["Measured at 100 K: a = 11.478 Å, b = 8.201 Å and c = 7.380 Å (Raw and Ibers, Acta Crystallographica E, 2011; COD 2232987). The relaxed volume is 2.1% larger. In the measured cell, the relaxed fractional coordinates put every atom within 0.05 Å of its measured place."], "notes_on_the_results": {"notes": ["Relaxed La₂ZrS₅: space group Pnma, 32 atoms in the primitive cell, 22.17 Å³ per atom, 4.96 g/cm³", "Neighbours: La has 9 S (8 at 2.91 to 3.06 and 1 at 3.53 Å). Zr has 7 S at 2.57 to 2.74 Å. S1 has 1 Zr at 2.74 Å and 4 La (2 at 2.91 and 2 at 2.94 Å). S2 has 1 Zr at 2.64 Å and 4 La (2 at 2.99 and 2 at 3.06 Å). S3 has 1 Zr at 2.59 Å and 4 La (2 at 2.95 and 2 at 2.98 Å). S4 has 2 Zr at 2.57 and 2.74 Å (106° apart) and 3 La (1 at 3.05, 1 at 3.06 and 1 at 3.53 Å).", "Formation energy: −2.303 eV per atom, from double hcp La (space group P6_3/mmc), ω-Zr (space group P6/mmm, lower in r²SCAN than its usual form) and orthorhombic S₈ (space group Fddd).", "Magnetism: no moments survive from a start with parallel spins.", "Band gap (r²SCAN): 1.43 eV, direct, at Γ."]}, "run_times": {"this_calculation": ["The learned potential PET-MAD, first guess at the structure, which DFT may not use (32 atoms): 15 s on 4 vCPUs (AMD EPYC).", "VASP, r²SCAN single point (32 atoms, 8 k-points, spin-polarised, light settings): 63 min on 4 vCPUs (Intel Xeon).", "VASP, r²SCAN single point (32 atoms, 36 k-points): 15 min on 16 vCPUs (AMD EPYC).", "The learned potential PET-OMat, finite-difference Hessian to precondition DFT's relaxation (32 atoms): 14 s on 4 vCPUs (AMD EPYC).", "VASP, r²SCAN relaxation (32 atoms, 8 k-points, 6 steps): 52 min on 16 vCPUs (AMD EPYC).", "VASP, r²SCAN single point with band energies (32 atoms, 18 k-points, bands at 65 k-points): 82 min on 16 vCPUs (AMD EPYC).", "Together these used 44 vCPU-hours."]}}